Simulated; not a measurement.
{"formula": "Tl2PdBr3Cl", "space_group": "Amm2", "property": "spin–orbit splittings at the band edges", "method": {"name": "r²SCAN with spin–orbit coupling", "program": "dft", "known_error": "In our tests on 11 semiconductors with no atom heavier than tellurium, r²SCAN's split-off energies were typically 5% under the measured ones (in Carrier and Wei, arXiv:cond-mat/0403409), while its gaps are usually too narrow, and its spin splittings have had only one test against measurement (Sakano et al., arXiv:1205.3005)."}, "notes": ["The bands, and so the gap, were made self-consistent with spin–orbit coupling, with no atom moved.", "Coordinates of k are in the reciprocal axes of the conventional cell."], "caution": "The crystal's structure or ground state is in some doubt; see the notes after the results.", "structure": {"cell": {"a": 4.228, "b": 10.113, "c": 10.563}, "sites": [["Tl", "4d", 0, 0.2413, 0], ["Pd", "2b", 0.5, 0, 0.2501], ["Br", "2b", 0.5, 0, 0.4808], ["Br", "4e", 0.5, 0.2428, 0.2498], ["Cl", "2b", 0.5, 0, 0.0296]], "relaxed_in": "r²SCAN+rVV10", "starting_structure": "a calculated one from the Open Quantum Materials Database"}, "values": {"r²SCAN_gap_without_the_coupling_eV": 0.74, "r²SCAN_gap_with_the_coupling_eV": 0.7, "valence_top_at": "Γ", "conduction_bottom_at": "zone-boundary point k = (0, 0, 1)", "valence_spin_splitting_meV": 0, "valence_spin_splitting_coefficient_α_eV_Å": "under 0.05", "conduction_spin_splitting_meV": 0, "conduction_spin_splitting_coefficient_α_eV_Å": "under 0.05"}, "ground_state": {"method": "r²SCAN+rVV10", "program": "dft", "energy_above_hull_meV_per_atom": 11, "magnetic_order": "none"}, "notes_on_the_results": {"notes": ["Without the coupling, neither edge is a threefold level that lies clear of the other bands, so no split-off energy is given.", "Spins at the valence edge: the band's two branches lie within 1 meV of each other. Near Γ they have no splitting that is linear in k, or one with a coefficient under 0.05 eV Å. The fit gives about 0.014, which is too small to be resolved here.", "Spins at the conduction edge: the band's two branches lie within 1 meV of each other. Near the zone-boundary point k = (0, 0, 1) they have no splitting that is linear in k, or one with a coefficient under 0.05 eV Å. The fit gives about 0.025, which is too small to be resolved here.", "The remaining notes are on the crystal's structure and ground state.", "In our tests on compounds of Rh, Ir, Pd, Pt or Au with oxygen or a halogen, so narrow a gap in r²SCAN+rVV10 was typically 45 to 65% narrower than HSE06's, which may itself be too wide."]}, "run_times": {"this_property": ["r²SCAN single point, 2 runs (7 atoms): 7 s (48 k-points) and 14 s (168 k-points) on 4 vCPUs (Intel Xeon).", "r²SCAN single point with band energies, 2 runs (7 atoms, 90 k-points): 14 s (bands at 15 k-points) and 16 s (bands at 102 k-points) on 4 vCPUs (Intel Xeon).", "r²SCAN+SOC single point with band energies (7 atoms, 64 k-points, with a search for the band edges over many further k-points): 52 s on 16 vCPUs (Intel Xeon).", "Together these used 17 vCPU-minutes."]}}